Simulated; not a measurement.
{"formula": "TaRh2Ir", "space_group": "P4/mmm", "property": "plasma frequency and Fermi velocity", "method": {"name": "r²SCAN", "program": "The DFT code and BoltzTraP2 26.3.1", "known_error": "In our tests on 28 metals, its plasma frequencies missed the measured ones by 13% in the median and were mostly too high, most of all in the magnets Fe and FeSn, at 1.7 and 2.6 times the measured."}, "notes": ["BoltzTraP2 interpolated the bands from 320 irreducible k-points. The sums over the Fermi surface are at 300 K, without spin–orbit coupling. The plasma frequency is Drude's, unscreened. All electrons are taken to have one mean free path λ, which isn't calculated. Correlations that make electrons heavier are left out."], "structure": {"cell": {"a": 3.864, "c": 3.899}, "sites": [["Ta", "1a", 0, 0, 0], ["Rh", "2e", 0, 0.5, 0.5], ["Ir", "1c", 0.5, 0.5, 0]], "relaxed_in": "r²SCAN", "starting_structure": "a calculated one from the Alexandria database"}, "values": {"plasma_frequency_eV": 5.54, "rms_fermi_velocity_1e5_m_per_s": 6.62, "resistivity_times_mean_free_path_1e-16_ohm_m2": 11.1, "lowest_plasma_frequency_eV": 5.45, "highest_plasma_frequency_eV": 5.71, "resistivity_times_mean_free_path_along_best_axis_1e-16_ohm_m2": 10.5, "resistivity_times_mean_free_path_along_worst_axis_1e-16_ohm_m2": 11.4}, "ground_state": {"method": "r²SCAN", "program": "dft", "energy_above_hull_meV_per_atom": 0, "magnetic_order": "none"}, "notes_on_the_results": {"notes": ["The plasma frequency is 5.45 eV in the ab plane and 5.71 along c, with a root mean square of 5.54. On their own k-mesh, these sums have 0.39 states per eV and atom at the Fermi level.", "The resistivity times λ is 11.4 × 10⁻¹⁶ Ω m² in the ab plane and 10.5 along c, with a harmonic mean of 11.1."]}, "run_times": {"this_property": ["r²SCAN single point with band energies, 3 runs (4 atoms, 686 k-points): from 12 s to 17 s (both of those: bands at 320 k-points) on 4 vCPUs (AMD EPYC), summing to 42 s.", "BoltzTraP2, band interpolation and Boltzmann transport, 2 runs (4 atoms, 5 bands): 12 s (128 irreducible k-points) and 13 s (320 irreducible k-points) on 4 vCPUs (AMD EPYC).", "Together these used 4.5 vCPU-minutes."]}}